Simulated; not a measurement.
{"formula": "MgZrRuPt", "space_group": "F-43m", "property": "Bader charges", "method": {"name": "r²SCAN, with Bader's analysis of the density", "program": "our DFT code", "known_error": "In our tests on over 100 crystals, our DFT code's and VASP's mean charges of an element differed by 0.01 e in the median, and by about 0.3 e at most, in perchlorates, where our DFT code's match a calculation with all the electrons."}, "notes": ["A Bader charge is not an oxidation state: in a salt it's usually smaller, and in an alloy it also counts how the atoms share the space.", "Our own script averages the atoms' charges, and gives any maximum of the density on a bond between two like atoms of a non-metal or metalloid to those atoms.", "Electrons between the atoms, as in an electride, count as an atom's unless the density has a maximum there.", "The values leave out spin–orbit coupling."], "values": {"mean_charges_e": {"Mg": 1.6, "Zr": 1.71, "Ru": -1.26, "Pt": -2.04}, "mean_basin_volumes_Å3": {"Mg": 5.2, "Zr": 12.5, "Ru": 22.2, "Pt": 25.9}}, "structure": {"cell": {"a": 6.41}, "sites": [["Mg", "4a", 0, 0, 0], ["Zr", "4b", 0.5, 0.5, 0.5], ["Ru", "4c", 0.25, 0.25, 0.25], ["Pt", "4d", 0.75, 0.75, 0.75]], "relaxed_in": "r²SCAN", "starting_structure": "a calculated one from the Alexandria database"}, "ground_state": {"method": "r²SCAN", "program": "our DFT code", "energy_above_hull_meV_per_atom": 52, "magnetic_order": "none"}, "run_times": {"this_property": ["Our DFT code, r²SCAN single point with Bader charges (4 atoms, 15×15×15 k-mesh): 16 s on 4 vCPUs (Intel Xeon)."]}}